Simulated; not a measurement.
{"formula": "CsNi2F6", "space_group": "Fd-3m", "property": "magnetic ground state among collinear orders", "method": {"name": "r²SCAN", "program": "dft", "known_error": "On oxides and halides that come out as metals without a U in our tests, it told rightly whether a magnet has a net moment or is an antiferromagnet in 25 of 44, and gave moments to 32 of 38 that have no magnetic order. Its competing phases and elements may have used any of our builds. Put on one zero, their energies agreed within 0.13 meV per atom in nine of ten, but about one magnetic run in fifty ended in another state."}, "notes": ["The moments are spins alone, and a site's is that within a sphere whose radius is about 0.4 of its atom's shortest bond.", "The polarisation is averaged over about 0.1 eV.", "Without a U, r²SCAN can turn an insulating oxide or halide with moments into a metal.", "r²SCAN can give a metal moments that are too large, or that the real one lacks, and can choose the wrong order."], "caution": "Some of these results are doubtful; see the notes after them.", "values": {"magnetic_order": "ferromagnetic", "kind_of_order_is_decided_in_this_method": true, "net_moment_μB_per_formula_unit": 3.0, "magnetisation_T": 0.27, "site_moments_μB": {"Ni": 1.35, "F": 0.03}, "spin_polarisation_at_fermi_level_percent": 100, "whole_band_gap_of_the_insulating_spin_eV": 2.57, "list_of_orders": [{"order": "parallel spins", "energy_meV_per_magnetic_atom": 0}, {"order": "spins opposed in 1/4 of the Ni–Ni pairs at 3.58 Å and half at 6.19 Å", "energy_meV_per_magnetic_atom": 37}, {"order": "spins opposed in 1/3 of the Ni–Ni pairs at 3.58 Å and 2/3 at 6.19 Å", "energy_meV_per_magnetic_atom": 48}, {"order": "spins opposed in 2/3 of the Ni–Ni pairs at 3.58 Å and 2/3 at 6.19 Å (1.9 μB on Ni)", "energy_meV_per_magnetic_atom": 85}]}, "structure": {"origin_choice": 2, "cell": {"a": 10.114}, "sites": [["Cs", "8a", 0.125, 0.125, 0.125], ["Ni", "16d", 0.5, 0.5, 0.5], ["F", "48f", 0.4319, 0.125, 0.125]], "relaxed_in": "r²SCAN", "starting_structure": "a calculated one from the Materials Project"}, "ground_state": {"method": "r²SCAN", "program": "dft", "energy_above_hull_meV_per_atom": 0}, "notes_on_the_results": {"notes": ["By their coarse meshes of k-points, the list's energies can be several meV off.", "The crystal's relaxation began in space group Imma with 18 atoms in the primitive cell, and ended within 0.03 Å of the higher symmetry of space group Fd-3m.", "This is the lowest state found from six collinear starts. The list's distances and energies, per Ni, are from rougher runs with fewer k-points, on the structure relaxed from parallel spins. With the two compared states relaxed and with the full k-points, the best other state lies 33 meV per Ni higher. The list leaves out further states, from +99 up.", "It is a half-metal, with its gap in the minority spin."]}}